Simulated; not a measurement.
{"formula": "Ba3InSe4Br", "space_group": "I4/mcm", "property": "point defect", "of": {"defect": "Br vacancy"}, "method": {"name": "HSE06 supercell at one k-point, with the atoms held where r²SCAN+rVV10 left them after a search in PBEsol, and corrected for its size", "program": "VASP 6.6.1, with our DFT code for the band gap and the permittivities, and pydefect 0.10.1 for the correction", "known_error": "Seven anion vacancies' levels were 0.5 eV from measured ones on average."}, "notes": ["Charges from +1 to −1 were calculated, in a supercell of 54 atoms whose images lie 9.7 Å apart. There, at one mean-value k-point, away from Γ, VASP relaxed seven defect structures with PBEsol, and then, with r²SCAN+rVV10, the best at each charge that the defect held. A relaxation stops, often at its first step in the second functional, once it is predicted to gain under 4 meV more in the first or 8 meV in the second, and that gain is counted. One that runs out of steps may have up to 50 meV left. The size correction (after Kumagai and Oba) uses a static permittivity of 16 to 20 by axis.", "The remaining notes are on the crystal's structure and ground state.", "The gap in r²SCAN+rVV10 is typically 20 to 30% too narrow, by our tests."], "caution": "Some of these results are doubtful; see the notes after them.", "structure": {"cell": {"a": 8.663, "c": 14.992}, "sites": [["Ba", "4a", 0, 0, 0.25], ["Ba", "8h", 0.1506, 0.6506, 0], ["In", "4b", 0, 0.5, 0.25], ["Se", "16l", 0.1614, 0.6614, 0.3578], ["Br", "4c", 0, 0, 0]], "relaxed_in": "r²SCAN+rVV10", "starting_structure": "a calculated one from the Open Quantum Materials Database"}, "values": {"host_band_gap_eV": 3.15, "stable_charges": [1, -1], "transition_levels": [{"charges": "+1/-1", "above_valence_band_eV": 2.05, "below_conduction_band_eV": 1.1}]}, "ground_state": {"method": "r²SCAN+rVV10", "program": "our DFT code", "energy_above_hull_meV_per_atom": 0, "magnetic_order": "none"}, "notes_on_the_results": {"notes": ["VASP then ran HSE06 on four of the defect's structures and on the perfect cell, with the atoms held. Those are the states that were stable in r²SCAN or might become so, and the hybrid hasn't tested any other charge. The valence-band top is the perfect cell's highest level, moved by r²SCAN's step from its k-point to the true top, and the gap of 3.1 eV is HSE06's by our DFT code.", "As the Fermi level rises through the gap, the defect's charge goes from +1 to −1. (+1/−1) lies 2.05 eV above the valence-band top and 1.10 eV below the conduction-band bottom. It takes more than one electron at once (negative U), and there the charge 0 lies 0.71 eV higher.", "Counting from the valence-band top, the study from r²SCAN+rVV10's energies, in the same gap, has (+1/−1) at 1.95 eV.", "At a charge of +1, its 6 nearest Ba (at first 3.30 to 3.75 Å away) move about 0.1 Å outwards, and its 8 nearest Se (at first 3.89 Å away) move about 0.15 Å inwards. At a charge of −1, one Se atom nearby moves 3.7 Å, into the empty site, and then has 6 Ba at 3.17 to 3.58 Å.", "At a charge of +1 at least one starting structure didn't settle, or rearranged the whole cell, and is left out.", "At a charge of −1 it has in effect become Se on Br's site beside a vacancy of Se. No barrier to that change was calculated, so a plain vacancy may persist, with other levels. Only the nearest neighbours are listed, so longer bonds may be left out.", "HSE06 often makes so wide a gap too narrow, by a few tenths of an eV or, in the widest, by over 2 eV, so levels may lie further from one edge or both than is given, and one just inside the true gap may be missed."]}, "run_times": {"this_property": ["Our DFT code, r²SCAN single point, 2 runs (18 atoms): 13 s (16 k-points) and 21 s (75 k-points) on 4 vCPUs (AMD EPYC).", "Our DFT code, r²SCAN single point with band energies (18 atoms, 16 k-points, bands at 37 k-points): 15 s on 16 vCPUs (AMD EPYC).", "Our DFT code, r²SCAN single point with band energies, 2 runs (18 atoms, 16 k-points): 19 s (bands at 6 k-points) and 26 s (bands at 13 k-points) on 4 vCPUs (AMD EPYC).", "Our DFT code, HSE06 single point with band energies (18 atoms, 16 k-points, bands at 2 k-points): 2.0 min on 16 vCPUs (Intel Xeon).", "Our DFT code, r²SCAN single point with band energies (18 atoms, 32 k-points, bands at 4 k-points): 9 s on 4 vCPUs (AMD EPYC).", "Our DFT code, r²SCAN DFPT Γ-point phonons, permittivity and Born charges with their ground state (18 atoms, 32 k-points, further k-points of its own for the field's response): 92 s on 16 vCPUs (Intel Xeon).", "pydefect, finite-size charge corrections, 14 runs: 2 to 6 s each on 4 vCPUs, summing to 40 s.", "Its runs, timed or not, include those on the perfect crystal, and the semilocal search for the defect's structures."]}}